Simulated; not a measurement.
{"material": "amorphous Al₀.₉Ti₀.₁O₁.₅₅ on 4H-SiC", "family": "amorphous insulators on GaN and silicon carbide", "design": {"channel": "4H-SiC", "host": "Al", "guest": "Ti", "share": 0.1, "nitrogen": 0}, "what": "one cell of amorphous Al₀.₉Ti₀.₁O₁.₅₅", "formula": "Al44Ti5O76", "method": "Quenched from the melt with the learned potential PET-MAD, which also gave the vibrations, and relaxed with its cell in r²SCAN (our DFT code). The gap with vibrations is from one snapshot, so its difference from the gap at rest is noisy. A gap is at Γ. It passes over one filled level for every 20 anions, and up to as many empty ones that are spread over fewer than ten atoms. Our DFT code is version 0.2.0, and VASP is version 6.6.1, in our patched build r10. PET-MAD gives forces in two ways, as the gradient of its energy and by a quicker direct prediction, which needn't agree with it. This cell was quenched with the gradient, and the glasses in the method's own check against measurements with the direct forces. The optical permittivity is from r²SCAN in VASP.", "check_against_measurements": {"summary": "Barriers for holes were compared with 18 photoemission values from three groups, mostly of simple oxides on GaN. A change of insulator within one group's values was 0.63 eV off, against 1.03 eV for predicting no change, but among the metal oxides alone it was hardly better than predicting no change. Barriers for electrons failed the same check (1.6 eV off, no better than no change), and oxynitrides, the interface's own dipole and the other properties are unchecked.", "properties": {"barrier for holes": {"bar": "missed, with an error in a change of 0.63 eV, where 0.5 was allowed and predicting no change gives 1.03", "least_change_taken_as_resolved": "0.65 eV"}}, "failed": {"barrier for electrons": "an error in a change of 1.63 eV, against a bar of 0.50 and 1.60 for predicting no change"}}, "known_limit": "Against 12 measured cases on GaN and SiC, ten of this method's conduction edges were within about 0.8 eV, as often high as low. MgO's was about 3 eV too low, and that of an oxide of Al and Ti 1.5 eV too high. So a change in the barrier for electrons between insulators was no better than predicting none.", "caveats": ["By our own rule, a cell is partly crystallised if its cations' strongest Bragg peak is over half a perfect crystal's. Glassy ones have 0.15 to 0.4 of it, and some lie between.", "The hybrid's gaps of these glasses can miss those of real films by about 2 eV either way. Silica's is 9.9 eV against a measured 8.9 (Afanas'ev and Stesmans, 2000), and MgO's barriers on GaN are 2.3 eV for holes and 0.1 for electrons, against a measured 1.2 and 2.8 (Supardan and colleagues, 2019)."], "quench_ps": 13.8, "partly_crystallised": false, "density_g_cm3": 3.104, "optical_permittivity_zz": 2.986, "gap_ev": {"r2scan": 3.549, "hse06": 4.903, "dielectric_dependent_pbe0": 6.574, "dielectric_dependent_pbe0_with_vibrations": 6.496}, "cations": {"Al": {"anions_around": 4.523, "median_bond_angstrom": 1.808}, "Ti": {"anions_around": 4.8, "median_bond_angstrom": 1.858}}, "largest_force_left_ev_angstrom": 0.028, "structure_from_learned_potential": {"lattice_angstrom": [[11.241, 0.0, 0.0], [0.0, 11.241, 0.0], [0.0, 0.0, 11.241]], "sites_fractional": [["Al", 0.1628, 0.7414, 0.4933], ["O", 0.6422, 0.413, 0.3384], ["O", 0.9028, 0.671, 0.0223], ["O", 0.7407, 0.0055, 0.4761], ["Al", 0.6759, 0.3329, 0.65], ["Al", 0.6569, 0.5486, 0.8019], ["O", 0.9116, 0.0654, 0.798], ["Al", 0.6424, 0.134, 0.5177], ["Al", 0.7155, 0.5102, 0.2416], ["Al", 0.8501, 0.0733, 0.3719], ["Al", 0.5341, 0.648, 0.5786], ["O", 0.5326, 0.0366, 0.5943], ["O", 0.3633, 0.9082, 0.6549], ["O", 0.1629, 0.9498, 0.3248], ["O", 0.9824, 0.1899, 0.0199], ["Al", 0.377, 0.779, 0.7477], ["Al", 0.2585, 0.1284, 0.8518], ["O", 0.1711, 0.3403, 0.9581], ["Al", 0.3878, 0.6955, 0.3353], ["Al", 0.8175, 0.5451, 0.9969], ["O", 0.6903, 0.5656, 0.0965], ["Al", 0.6501, 0.9046, 0.0851], ["O", 0.3345, 0.4503, 0.869], ["O", 0.9167, 0.9546, 0.2714], ["O", 0.7719, 0.6415, 0.3135], ["O", 0.9372, 0.5322, 0.4763], ["O", 0.4233, 0.3288, 0.3474], ["Ti", 0.666, 0.7714, 0.3508], ["O", 0.581, 0.2907, 0.5376], ["O", 0.2018, 0.3923, 0.3803], ["O", 0.1032, 0.786, 0.6267], ["O", 0.765, 0.8762, 0.9773], ["O", 0.0135, 0.381, 0.8194], ["Al", 0.9206, 0.6484, 0.3753], ["O", 0.2724, 0.3936, 0.6414], ["O", 0.2665, 0.21, 0.2421], ["O", 0.3181, 0.7837, 0.4538], ["O", 0.0926, 0.3297, 0.1673], ["O", 0.5581, 0.7922, 0.5033], ["Al", 0.527, 0.3987, 0.4395], ["Al", 0.18, 0.8693, 0.9151], ["O", 0.2462, 0.7664, 0.8227], ["O", 0.989, 0.5692, 0.2428], ["Al", 0.038, 0.6338, 0.1047], ["Al", 0.9624, 0.413, 0.2102], ["Al", 0.9272, 0.8265, 0.0062], ["Ti", 0.606, 0.1943, 0.0197], ["Al", 0.394, 0.0336, 0.0168], ["Al", 0.2328, 0.2765, 0.0936], ["Al", 0.9358, 0.0892, 0.1592], ["O", 0.7977, 0.1376, 0.2251], ["O", 0.5438, 0.69, 0.2995], ["O", 0.1618, 0.5591, 0.7531], ["O", 0.8025, 0.2306, 0.4355], ["O", 0.396, 0.0478, 0.8457], ["O", 0.4008, 0.0407, 0.1778], ["Al", 0.6864, 0.8378, 0.8321], ["O", 0.5644, 0.0333, 0.0301], ["O", 0.6734, 0.6232, 0.6545], ["Al", 0.0869, 0.056, 0.4179], ["Al", 0.4792, 0.3983, 0.857], ["O", 0.4061, 0.6326, 0.0335], ["O", 0.5811, 0.4183, 0.7351], ["O", 0.2921, 0.1562, 0.0047], ["O", 0.9605, 0.0077, 0.4961], ["Al", 0.4991, 0.9863, 0.7441], ["Al", 0.3885, 0.7778, 0.0831], ["O", 0.8166, 0.3978, 0.6282], ["Al", 0.0168, 0.3389, 0.9757], ["Al", 0.2716, 0.548, 0.6373], ["O", 0.9325, 0.6244, 0.7153], ["O", 0.0481, 0.7917, 0.1315], ["O", 0.1848, 0.5865, 0.5108], ["O", 0.044, 0.3598, 0.5754], ["Ti", 0.4499, 0.1749, 0.2815], ["O", 0.5438, 0.7947, 0.0553], ["Al", 0.0035, 0.0685, 0.9216], ["O", 0.5056, 0.2587, 0.9189], ["Al", 0.572, 0.64, 0.0099], ["Al", 0.8437, 0.9138, 0.5555], ["O", 0.5594, 0.5102, 0.9235], ["Ti", 0.4377, 0.9157, 0.5137], ["Ti", 0.7634, 0.1139, 0.8071], ["O", 0.9604, 0.9794, 0.0422], ["O", 0.7941, 0.4859, 0.8513], ["Al", 0.8991, 0.3565, 0.4928], ["O", 0.3484, 0.81, 0.229], ["Al", 0.9112, 0.4669, 0.7415], ["Al", 0.297, 0.5177, 0.0153], ["O", 0.1976, 0.224, 0.7483], ["Al", 0.1765, 0.2739, 0.5983], ["O", 0.0364, 0.8044, 0.8857], ["Al", 0.1283, 0.2644, 0.316], ["O", 0.5215, 0.8299, 0.7879], ["O", 0.9348, 0.4497, 0.0483], ["O", 0.7913, 0.8424, 0.6975], ["O", 0.1462, 0.0198, 0.8777], ["Al", 0.3137, 0.9546, 0.2771], ["O", 0.1636, 0.5907, 0.0322], ["O", 0.8311, 0.764, 0.49], ["Al", 0.8164, 0.6957, 0.6362], ["O", 0.1665, 0.1734, 0.4774], ["O", 0.3189, 0.5759, 0.2825], ["O", 0.0465, 0.7509, 0.3813], ["O", 0.7167, 0.1819, 0.6682], ["Al", 0.7127, 0.2649, 0.287], ["O", 0.6782, 0.8813, 0.2381], ["O", 0.0248, 0.1384, 0.2941], ["O", 0.6496, 0.9989, 0.8072], ["Al", 0.0884, 0.469, 0.458], ["O", 0.6758, 0.6859, 0.8838], ["O", 0.327, 0.4024, 0.1215], ["Al", 0.0404, 0.8607, 0.2689], ["O", 0.3913, 0.0202, 0.3976], ["O", 0.9916, 0.3572, 0.3612], ["O", 0.4855, 0.5374, 0.4873], ["O", 0.7462, 0.2061, 0.9389], ["Al", 0.0849, 0.7025, 0.7584], ["O", 0.3999, 0.6459, 0.6689], ["Al", 0.1876, 0.3985, 0.806], ["Al", 0.3161, 0.4259, 0.279], ["O", 0.8075, 0.382, 0.2175], ["O", 0.3079, 0.8936, 0.012], ["O", 0.589, 0.1534, 0.3647], ["O", 0.5749, 0.2448, 0.1706]]}, "structure_after_r2scan": {"lattice_angstrom": [[11.056, 0.068, 0.056], [0.068, 11.31, 0.087], [0.056, 0.087, 11.305]], "sites_fractional": [["Al", 0.1617, 0.7394, 0.4937], ["O", 0.64, 0.4158, 0.3413], ["O", 0.9027, 0.6722, 0.0254], ["O", 0.7418, 0.0093, 0.4759], ["Al", 0.6734, 0.3325, 0.6486], ["Al", 0.6575, 0.5483, 0.8009], ["O", 0.9126, 0.0658, 0.7977], ["Al", 0.6412, 0.1359, 0.5178], ["Al", 0.7123, 0.5123, 0.2418], ["Al", 0.8551, 0.0775, 0.3733], ["Al", 0.5334, 0.6463, 0.5766], ["O", 0.531, 0.0357, 0.5934], ["O", 0.3608, 0.9079, 0.655], ["O", 0.1648, 0.9508, 0.3239], ["O", 0.9829, 0.1896, 0.0216], ["Al", 0.3768, 0.7779, 0.7469], ["Al", 0.2578, 0.1296, 0.8557], ["O", 0.1709, 0.3392, 0.9589], ["Al", 0.3868, 0.6945, 0.3364], ["Al", 0.8186, 0.5476, 0.9952], ["O", 0.6894, 0.5662, 0.0963], ["Al", 0.6501, 0.9022, 0.0825], ["O", 0.3344, 0.452, 0.8697], ["O", 0.9175, 0.957, 0.2716], ["O", 0.7737, 0.6405, 0.3111], ["O", 0.9368, 0.5341, 0.4773], ["O", 0.423, 0.3317, 0.3441], ["Ti", 0.6675, 0.7698, 0.3489], ["O", 0.5745, 0.2919, 0.5398], ["O", 0.2021, 0.3931, 0.3787], ["O", 0.1016, 0.7839, 0.6259], ["O", 0.7649, 0.8732, 0.9736], ["O", 0.0141, 0.3801, 0.8184], ["Al", 0.9225, 0.6477, 0.3732], ["O", 0.2739, 0.3931, 0.6428], ["O", 0.2681, 0.2083, 0.2445], ["O", 0.318, 0.7814, 0.4545], ["O", 0.0927, 0.327, 0.17], ["O", 0.5594, 0.7904, 0.5019], ["Al", 0.5214, 0.3999, 0.4406], ["Al", 0.179, 0.8702, 0.9146], ["O", 0.2449, 0.7662, 0.8238], ["O", 0.9919, 0.5683, 0.2426], ["Al", 0.0394, 0.637, 0.1066], ["Al", 0.9625, 0.4139, 0.2101], ["Al", 0.9256, 0.8272, 0.0063], ["Ti", 0.6074, 0.1938, 0.0209], ["Al", 0.395, 0.0319, 0.0179], ["Al", 0.2329, 0.276, 0.0946], ["Al", 0.935, 0.0884, 0.1606], ["O", 0.7973, 0.1416, 0.2279], ["O", 0.5454, 0.6863, 0.3012], ["O", 0.1625, 0.5596, 0.7533], ["O", 0.8018, 0.2326, 0.4378], ["O", 0.3965, 0.0475, 0.8468], ["O", 0.4043, 0.0408, 0.1777], ["Al", 0.6881, 0.8358, 0.8293], ["O", 0.5672, 0.0335, 0.0289], ["O", 0.6735, 0.6218, 0.6526], ["Al", 0.0924, 0.0553, 0.4212], ["Al", 0.4808, 0.3986, 0.8586], ["O", 0.4056, 0.6328, 0.0336], ["O", 0.5818, 0.4189, 0.7362], ["O", 0.2912, 0.1547, 0.0076], ["O", 0.9639, 0.0044, 0.4968], ["Al", 0.4974, 0.9845, 0.743], ["Al", 0.387, 0.7761, 0.084], ["O", 0.8156, 0.3978, 0.6285], ["Al", 0.0141, 0.3381, 0.9741], ["Al", 0.2737, 0.5467, 0.6371], ["O", 0.9327, 0.6236, 0.7147], ["O", 0.0489, 0.7932, 0.1321], ["O", 0.1857, 0.5849, 0.5111], ["O", 0.0445, 0.3595, 0.5753], ["Ti", 0.4493, 0.1784, 0.2789], ["O", 0.5441, 0.7935, 0.0538], ["Al", 0.0003, 0.0697, 0.9237], ["O", 0.5056, 0.2585, 0.9202], ["Al", 0.5719, 0.6396, 0.0074], ["Al", 0.8435, 0.9123, 0.5524], ["O", 0.5593, 0.51, 0.9234], ["Ti", 0.4389, 0.9148, 0.5146], ["Ti", 0.7612, 0.1123, 0.8052], ["O", 0.9547, 0.9801, 0.0432], ["O", 0.7963, 0.4856, 0.8521], ["Al", 0.8982, 0.3561, 0.4938], ["O", 0.3515, 0.8105, 0.2299], ["Al", 0.9118, 0.4669, 0.7392], ["Al", 0.2978, 0.5183, 0.0138], ["O", 0.1986, 0.2242, 0.7502], ["Al", 0.1789, 0.2732, 0.6006], ["O", 0.0335, 0.8069, 0.8846], ["Al", 0.1273, 0.2649, 0.3196], ["O", 0.5216, 0.8286, 0.7866], ["O", 0.9346, 0.4492, 0.0481], ["O", 0.7922, 0.8397, 0.6934], ["O", 0.1454, 0.0206, 0.8805], ["Al", 0.318, 0.9541, 0.2768], ["O", 0.1624, 0.5904, 0.03], ["O", 0.8295, 0.7643, 0.4862], ["Al", 0.8175, 0.6946, 0.6323], ["O", 0.1682, 0.1744, 0.4797], ["O", 0.3188, 0.5785, 0.2787], ["O", 0.0482, 0.75, 0.3792], ["O", 0.7144, 0.1819, 0.6668], ["Al", 0.7116, 0.2677, 0.289], ["O", 0.6784, 0.8791, 0.2349], ["O", 0.0226, 0.139, 0.3009], ["O", 0.65, 0.996, 0.8042], ["Al", 0.089, 0.4696, 0.4589], ["O", 0.678, 0.6841, 0.8818], ["O", 0.3271, 0.4022, 0.1205], ["Al", 0.0428, 0.8621, 0.2685], ["O", 0.3926, 0.0169, 0.3974], ["O", 0.9898, 0.3591, 0.3623], ["O", 0.479, 0.5377, 0.489], ["O", 0.7484, 0.2015, 0.9381], ["Al", 0.0855, 0.7035, 0.7597], ["O", 0.3998, 0.6461, 0.6697], ["Al", 0.1879, 0.3991, 0.8069], ["Al", 0.3152, 0.4299, 0.2757], ["O", 0.8057, 0.3839, 0.2177], ["O", 0.3064, 0.8931, 0.013], ["O", 0.5881, 0.1579, 0.3661], ["O", 0.5737, 0.2473, 0.1702]]}, "run_times": ["r²SCAN and HSE06 on the channel's crystal in our DFT code (8 atoms): 8 s on 16 vCPUs (Intel Xeon).", "melt and quench of the insulator on the channel with PET-MAD, 10 runs (292 atoms): 1,363 to 2,437 s each on 16 vCPUs (AMD EPYC).", "r²SCAN relaxation of the stack in our DFT code, 10 runs (388 atoms): 156 to 417 s each on 16 vCPUs (AMD EPYC, Intel Xeon).", "melt, quench and vibrations of the glass with PET-MAD, on its energy's gradient, 6 runs (125 atoms): 5,654 to 5,824 s each on 4 vCPUs (AMD EPYC).", "r²SCAN relaxation of the glass in our DFT code, 6 runs (125 atoms): 121 to 263 s each on 16 vCPUs (AMD EPYC, Intel Xeon).", "levels of the glass in our DFT code, once with HSE06 and twice with dielectric-dependent PBE0, 6 runs (125 atoms): 168 to 220 s each on 16 vCPUs (AMD EPYC)."]}